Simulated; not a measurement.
{"formula": "MnCu2Au6", "space_group": "C2/m", "property": "relaxed structure and formation energy", "method": {"name": "r²SCAN", "program": "our DFT code", "known_error": "On magnetic metals in our tests, it missed measured formation enthalpies by 0.08 eV per atom and volumes by 2% on average. Its competing phases and elements may have used any of our builds. Put on one zero, their energies agreed within 0.13 meV per atom in nine of ten, but about one magnetic run in fifty ended in another state."}, "notes": ["A learned potential took the relaxation's first steps, and DFT finished it. No distortion of lower symmetry was looked for, except any that an order of spins or orbitals brings, so the crystal may be unstable against one.", "The values with spin–orbit coupling rest on a further run, with no atom moved and the spins started along c. All the others leave it out. In our tests on six compounds, our DFT code and VASP differed by 0.01 eV per atom on average in the coupling's effect on the formation energy.", "The hull is built from a list of measured and predicted phases of these elements, in the same method. Most of those were relaxed by a learned potential and then loosely by DFT, which in a few left the potential's cell as it was.", "In our tests the cohesive energies of 22 transition metals missed by 0.4 eV per atom on average, and a compound carries its elements' errors in proportion.", "The states at the Fermi level are averaged over about 0.1 eV.", "A label such as Au1 counts that element's sites, in the structure's order.", "The formation energy is relative to antiferromagnetic δ-Mn (lower in r²SCAN than its usual form), fcc Cu and fcc Au.", "Our list of phases has no other structure of this formula, so none was compared.", "r²SCAN can give a metal moments that are too large, or that the real one lacks, and can choose the wrong order."], "structure": {"cell": {"a": 8.735, "b": 4.069, "c": 8.423, "beta": 105.18}, "sites": [["Mn", "2a", 0, 0, 0], ["Cu", "4i", 0.3284, 0, 0.7731], ["Au", "4i", 0.0012, 0, 0.3186], ["Au", "4i", 0.3327, 0, 0.4423], ["Au", "4i", 0.3373, 0, 0.1002]], "relaxed_in": "r²SCAN", "before_relaxation": {"source": "a calculated one from the Alexandria database", "space_group": "C2/m", "cell": {"a": 8.905, "b": 4.054, "c": 8.585, "beta": 106.11}, "sites": [["Mn", "2a", 0, 0, 0], ["Cu", "4i", 0.3302, 0, 0.7761], ["Au", "4i", 0.0017, 0, 0.3189], ["Au", "4i", 0.3326, 0, 0.4416], ["Au", "4i", 0.3368, 0, 0.1011]]}}, "values": {"formation_energy_eV_per_atom": -0.098, "energy_above_hull_meV_per_atom": 37, "cohesive_energy_eV_per_atom": 3.6, "band_gap_eV": 0.0, "states_at_fermi_level_per_eV_per_atom": 0.29, "unenhanced_sommerfeld_coefficient_mJ_per_K2_per_mol_of_atoms": 0.68, "density_g_per_cm3": 15.68, "volume_Å3_per_atom": 16.05, "magnetic_order": "antiferromagnetic", "kind_of_order_is_decided_in_this_method": true, "net_moment_μB_per_formula_unit": 0.0, "formation_energy_with_spin_orbit_eV_per_atom": -0.108, "band_gap_with_spin_orbit_eV": 0.0, "states_at_fermi_level_with_spin_orbit_per_eV_per_atom": 0.29, "dimensions_of_bonding": 3, "is_polar": false, "nearest_neighbours_Å": {"Mn–Au": 2.68, "Cu–Au": 2.74}, "neighbours": {"Mn": "8 Au (2 at 2.68, 4 at 2.74 and 2 at 2.84 Å) and 4 Cu at 2.92 Å [cuboctahedron]", "Cu": "10 Au at 2.74 to 2.86 Å and 2 Mn at 2.92 Å [cuboctahedron]", "Au1": "1 Mn at 2.68 Å, 3 Cu (2 at 2.75 and 1 at 2.78 Å) and 8 Au at 2.81 to 3.06 Å [cuboctahedron]", "Au2": "3 Cu (1 at 2.80 and 2 at 2.84 Å) and 9 Au at 2.81 to 2.96 Å [cuboctahedron]", "Au3": "4 Cu (1 at 2.74, 1 at 2.83 and 2 at 2.86 Å), 3 Mn (2 at 2.74 and 1 at 2.84 Å) and 5 Au (2 at 2.82, 2 at 2.86 and 1 at 2.89 Å) [cuboctahedron]"}, "lowest_mixture_of_other_formulas": [{"formula": "MnAu4", "space_group": "I4/m", "share_of_atoms": 0.556, "formation_energy_eV_per_atom": -0.199, "structure_is_from": "the Materials Project"}, {"formula": "CuAu", "space_group": "P4/mmm", "share_of_atoms": 0.444, "formation_energy_eV_per_atom": -0.055, "structure_is_from": "the Materials Project"}], "energy_above_that_mixture_meV_per_atom": 37}, "run_times": {"relaxation_and_ground_state": ["The learned potential PET-OMat, first guess at the structure, which DFT may not use (9 atoms): 8 s on 4 vCPUs (AMD EPYC).", "Our DFT code, r²SCAN single point (9 atoms, 72 k-points, spin-polarised): 11 s on 4 vCPUs (AMD EPYC).", "Our DFT code, r²SCAN single point, 14 runs (spin-polarised): from 8 s (9 atoms, 240 k-points, light settings) to 70 s (36 atoms, 72 k-points, light settings) on 16 vCPUs, summing to 5.0 min.", "Our DFT code, r²SCAN relaxation, 2 runs (288 k-points, spin-polarised): 19 s (9 atoms, 5 steps) and 49 s (18 atoms, 4 steps) on 16 vCPUs (AMD EPYC).", "Our DFT code, r²SCAN single point with band energies (18 atoms, 288 k-points, bands at 232 k-points, spin-polarised): 1.9 min on 16 vCPUs (AMD EPYC).", "Our DFT code, r²SCAN single point with density of states (18 atoms, 98 k-points, 784-point k-mesh for the density of states, spin-polarised): 49 s on 16 vCPUs (AMD EPYC).", "Our DFT code, r²SCAN+SOC single point with density of states (18 atoms, 98 k-points, 784-point k-mesh for the density of states): 3.8 min on 16 vCPUs (AMD EPYC).", "Together these used 3.4 vCPU-hours."]}}